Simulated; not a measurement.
{"formula": "CaP4O11", "space_group": "Cmce", "property": "point defect", "of": {"defect": "Cl on O's site", "site": ["O", "8f", 0, 0.1339, 0.3969]}, "method": {"name": "HSE06 supercell at one k-point, with the atoms held where r²SCAN left them after a search in PBEsol, and corrected for its size", "program": "VASP 6.6.1, with our DFT code for the band gap and the permittivities, and pydefect 0.10.1 for the correction"}, "notes": ["The remaining notes are on the crystal's structure and ground state.", "The gap in r²SCAN is typically 20 to 30% too narrow, by our tests."], "caution": "Some of these results are doubtful; see the notes after them.", "structure": {"cell": {"a": 12.715, "b": 12.182, "c": 12.708}, "sites": [["Ca", "8f", 0, 0.2335, 0.0281], ["P", "8d", 0.1792, 0, 0], ["P", "8f", 0, 0.094, 0.2876], ["P", "16g", 0.1736, 0.0619, 0.6622], ["O", "8e", 0.25, 0.3905, 0.25], ["O", "8f", 0, 0.1339, 0.3969], ["O", "8f", 0, 0.1667, 0.1958], ["O", "16g", 0.0979, 0.0096, 0.2697], ["O", "16g", 0.1251, 0.1047, 0.9788], ["O", "16g", 0.1266, 0.1502, 0.601], ["O", "16g", 0.2386, 0.0238, 0.403]], "relaxed_in": "r²SCAN", "starting_structure": "a calculated one from the Materials Project"}, "values": {"host_band_gap_eV": 7.4, "stable_charges": [1, -1], "transition_levels": [{"charges": "+1/-1", "above_valence_band_eV": 4.17, "below_conduction_band_eV": 3.24}]}, "ground_state": {"method": "r²SCAN", "program": "our DFT code", "energy_above_hull_meV_per_atom": 0, "magnetic_order": "none"}, "notes_on_the_results": {"notes": ["Charges from +1 to −1 were calculated, in a supercell of 128 atoms whose images lie 12.2 Å apart. There, at one mean-value k-point, away from Γ, VASP relaxed 13 defect structures with PBEsol, and then, with r²SCAN, the best at each charge that the defect held. A relaxation stops, often at its first step in the second functional, once it is predicted to gain under 4 meV more in the first or 8 meV in the second, and that gain is counted. One that runs out of steps may have up to 50 meV left. The size correction (after Kumagai and Oba) uses a static permittivity of 3.9 to 5.7 by axis. Of three sites it is on the one that is lowest at a charge of +1, by 0.01 and 1.42 eV in PBEsol. Its other charges were started only there, and on another site its levels may differ. Of the seven sites that O has, only three were calculated.", "VASP then ran HSE06 on three of the defect's structures and on the perfect cell, with the atoms held. Those are the states that were stable in r²SCAN or might become so, and the hybrid hasn't tested any other charge. The valence-band top is the perfect cell's highest level, moved by r²SCAN's step from its k-point to the true top, and the gap of 7.4 eV is HSE06's by our DFT code.", "As the Fermi level rises through the gap, the defect's charge goes from +1 to −1. (+1/−1) lies 4.17 eV above the valence-band top and 3.24 eV below the conduction-band bottom. It takes more than one electron at once (negative U), and there the charge 0 lies 0.19 eV higher.", "Counting from the valence-band top, the study from r²SCAN's energies, in the same gap, has (+1/−1) at 4.09 eV.", "At a charge of +1, it has 1 P at 2.01 Å and 1 Ca at 2.92 Å, where O had 1 P at 1.47 Å and 1 Ca at 2.32 Å, and lies 1.4 Å off the site, and one O atom has moved 1.0 Å off its site. At a charge of −1, it has 1 P at 2.44 Å, 1 Ca at 2.69 Å and 3 O at 2.92 to 2.96 Å, where O had 1 P at 1.47 Å, 1 Ca at 2.32 Å and 1 O at 2.54 Å, and lies 2.1 Å off the site.", "At a charge of +1, HSE06 leaves a force of 0.8 eV/Å, net of any in the perfect cell, on an atom, so that state might gain up to some tenths of an eV by relaxing.", "At a charge of −1 at least one starting structure didn't settle, or rearranged the whole cell, and is left out.", "At a charge of −1 it has moved so far that it is really an interstitial beside a vacancy. Only the nearest neighbours are listed, so longer bonds may be left out.", "HSE06 often makes so wide a gap too narrow, by a few tenths of an eV or, in the widest, by over 2 eV, so levels may lie further from one edge or both than is given, and one just inside the true gap may be missed."], "on_the_method": {"known_error": "Twenty donors' levels were 0.13 eV from measured ones on average, but the eight deeper than 0.1 eV were 0.3 off and the worst 1.2."}}, "run_times": {"this_property": ["Our DFT code, r²SCAN single point (64 atoms, 16 k-points): 17 s on 16 vCPUs (Intel Xeon).", "Our DFT code, HSE06 single point with band energies (64 atoms, 8 k-points, bands at 1 k-point): 4.5 min on 32 vCPUs (Intel Xeon).", "Our DFT code, r²SCAN single point with band energies (64 atoms, 32 k-points, bands at 4 k-points): 11 s on 16 vCPUs (AMD EPYC).", "Our DFT code, r²SCAN DFPT Γ-point phonons, permittivity and Born charges with their ground state (64 atoms, 16 k-points, further k-points of its own for the field's response): 9.6 min on 16 vCPUs (Intel Xeon).", "pydefect, finite-size charge corrections, 15 runs: 2 to 3 s each on 4 vCPUs (AMD EPYC), summing to 35 s.", "Its runs, timed or not, include those on the perfect crystal, and the semilocal search for the defect's structures."]}}